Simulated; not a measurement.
{"formula": "Fr2EuP2O7", "space_group": "C2/c", "property": "band gap", "method": {"name": "HSE06, without phonons or spin–orbit coupling", "program": "our DFT code", "known_error": "In our tests on three rock-salt chalcogenides of divalent europium, HSE06's gap was 1 to 1.5 eV narrower than the measured one, and we have no test on its other compounds."}, "notes": ["The least direct gap is taken within one spin.", "With divalent europium this gap depends on the code: VASP's is usually about 0.3 eV narrower than our DFT code's.", "HSE06 with spin–orbit coupling isn't set up here for magnets.", "Spin–orbit coupling, which is left out, may change this gap.", "Coordinates of k are in the reciprocal axes of the conventional cell.", "The remaining notes are on the crystal's structure and ground state.", "Nearly all the compounds of Fr from which the hull is built are copies of like elements' compounds, so a missing competing phase is likelier than usual.", "r²SCAN can make the volume of a compound of divalent Eu 5% too small.", "r²SCAN puts europium's filled 4f states too high, so the real gap may be much wider than r²SCAN's.", "The ground state's two gaps alone don't show whether spin–orbit coupling has inverted the bands.", "r²SCAN can choose the wrong magnetic order, or give one to a crystal that really has none."], "caution": "The crystal's structure or ground state is in some doubt; see the notes after the results.", "structure": {"cell": {"a": 10.71, "b": 6.169, "c": 13.505, "beta": 106.21}, "sites": [["Fr", "8f", 0.1415, 0.23, 0.6665], ["Eu", "4c", 0.25, 0.25, 0], ["P", "8f", 0.0381, 0.2646, 0.3691], ["O", "4e", 0, 0.1796, 0.25], ["O", "8f", 0.091, 0.2832, 0.1046], ["O", "8f", 0.1084, 0.4806, 0.374], ["O", "8f", 0.1235, 0.0806, 0.4252]], "relaxed_in": "r²SCAN", "starting_structure": "a guess, made by putting other elements into another crystal's structure, with its cell estimated from like compounds, by learned potentials and a fit to DFT's volumes"}, "values": {"band_gap_eV": 2.6, "gap_type": "indirect, but nearly direct", "valence_top_at": "zone-boundary point k = (1, 0, 0)", "conduction_bottom_at": "Γ", "least_direct_gap_eV": 2.61, "least_direct_gap_at": "Γ", "band_gap_with_spin_orbit_eV": null}, "ground_state": {"method": "r²SCAN", "program": "our DFT code", "energy_above_hull_meV_per_atom": 0, "band_gap_eV": 0.53, "band_gap_with_spin_orbit_eV": 0.24, "magnetic_order": "ferromagnetic", "kind_of_order_is_decided_in_this_method": false}, "notes_on_the_results": {"notes": ["Both edges belong to the majority spin.", "The remaining notes are on the crystal's structure and ground state.", "Going by its formulas, the lowest mixture of competing phases holds more trivalent Eu than the crystal does. r²SCAN binds that ion too weakly, and so puts the crystal too low against that mixture.", "The magnetic order is undecided, since the lowest states are too close to rank with confidence.", "The gap depends on the order: in r²SCAN and on the same k-points, another state, with opposed spins and no net moment, has a gap that is 0.07 eV wider."]}, "run_times": {"this_property": ["Our DFT code, HSE06 single point with band energies (24 atoms, 9 k-points, bands at 5 k-points, spin-polarised): 39 s on 32 vCPUs (Intel Xeon)."]}}